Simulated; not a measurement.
{"series": "Ions by the loss of Cl from TaHClₙ, in the gas", "what_changes": "the number of Cl ligands, n", "about": "These values are gathered from the members' own records, and the series may have further members that aren't given here. A pair of members is compared in the methods that have both. The methods disagree on it if two put it in opposite orders, each by more than any stated margin, and it's otherwise too close to tell if one is within that margin. Signs are counted likewise. A percentage is null where the mean size is within the margin. Agreement between methods doesn't show that they're right.", "quantities": [{"quantity": "the threshold at 0 K of dissociative attachment, with the electron on what is lost, in eV", "methods_and_checks": ["A threshold is the least energy that an electron has to bring for the parts at rest, with no barrier or resonance calculated, and a negative one means that the step gives out energy. Single points in PySCF, in a triple-zeta basis with diffuse functions (quadruple zeta for CCSD(T)), on ωB97X-D3(BJ) structures, with a shared spin–orbit shift and, unless the value is vertical, zero-point energy. A member may never have been made. Each ion has the lowest form that any start reached. Other isomers weren't searched for, and may lie lower. Thresholds of attachment aren't checked against measurements."], "members": [{"member": "e⁻ + TaHCl → TaH + Cl⁻", "note": "The methods disagree on the spin of TaH: the quintet is lower in PBE0-D3(BJ) and r²SCAN-D4, by up to 0.21 eV. The relaxed TaH is taken as the triplet in every method. The spin–orbit shift, which is only rough for a transition metal's ions, is 0.32 eV for this value. Its own record has more doubts.", "ωB97M-V": 1.13, "PBE0-D3(BJ)": 1.5, "r²SCAN-D4": 1.41, "B2GP-PLYP-D3(BJ)": 1.31, "CCSD(T)": 1.19}, {"member": "e⁻ + TaHCl2 → TaHCl + Cl⁻", "note": "The doublet of TaHCl lies too close to its quartet to be sure of its spin.", "ωB97M-V": 1.71, "PBE0-D3(BJ)": 1.72, "r²SCAN-D4": 1.76, "B2GP-PLYP-D3(BJ)": 1.82, "CCSD(T)": 1.75}, {"member": "e⁻ + TaHCl3 → TaHCl2 + Cl⁻", "ωB97M-V": 1.01, "PBE0-D3(BJ)": 1.06, "r²SCAN-D4": 1.1, "B2GP-PLYP-D3(BJ)": 1.13, "CCSD(T)": 1.01}, {"member": "e⁻ + TaHCl4 → TaHCl3 + Cl⁻", "ωB97M-V": 0.29, "PBE0-D3(BJ)": 0.48, "r²SCAN-D4": 0.55, "B2GP-PLYP-D3(BJ)": 0.54, "CCSD(T)": 0.43}], "agreement": {"margin": 0.05, "all methods": {"on_each_member's_sign": {"agree": 4, "disagree": 0}, "on_each_pair's_order": {"agree": 6, "disagree": 0}}, "PBE0-D3(BJ) against ωB97M-V": {"on_each_member's_sign": {"agree": 4, "disagree": 0}, "on_each_pair's_order": {"agree": 6, "disagree": 0}, "mean_difference": 0.155, "mean_absolute_difference_as_percent_of_the_mean_size": 15.0, "mean_absolute_difference_in_changes_between_members_as_percent_of_their_mean_size": 27.9}, "r²SCAN-D4 against ωB97M-V": {"on_each_member's_sign": {"agree": 4, "disagree": 0}, "on_each_pair's_order": {"agree": 6, "disagree": 0}, "mean_difference": 0.17, "mean_absolute_difference_as_percent_of_the_mean_size": 16.4, "mean_absolute_difference_in_changes_between_members_as_percent_of_their_mean_size": 19.6}, "B2GP-PLYP-D3(BJ) against ωB97M-V": {"on_each_member's_sign": {"agree": 4, "disagree": 0}, "on_each_pair's_order": {"agree": 6, "disagree": 0}, "mean_difference": 0.165, "mean_absolute_difference_as_percent_of_the_mean_size": 15.9, "mean_absolute_difference_in_changes_between_members_as_percent_of_their_mean_size": 11.0}, "CCSD(T) against ωB97M-V": {"on_each_member's_sign": {"agree": 4, "disagree": 0}, "on_each_pair's_order": {"agree": 6, "disagree": 0}, "mean_difference": 0.06, "mean_absolute_difference_as_percent_of_the_mean_size": 5.8, "mean_absolute_difference_in_changes_between_members_as_percent_of_their_mean_size": 10.0}}}, {"quantity": "the threshold at 0 K of dissociative ionisation, in eV", "methods_and_checks": ["A threshold is the least energy that an electron has to bring for the parts at rest, with no barrier or resonance calculated, and a negative one means that the step gives out energy. Single points in PySCF, in a triple-zeta basis with diffuse functions (quadruple zeta for CCSD(T)), on ωB97X-D3(BJ) structures, with a shared spin–orbit shift and, unless the value is vertical, zero-point energy. A member may never have been made. Each ion has the lowest form that any start reached. Other isomers weren't searched for, and may lie lower. The check that follows covers only the members that are marked as within it. On 16 measured thresholds of dissociative ionisation (of halomethanes, three hydrides and three carbonyls), ωB97M-V is off by a mean of 0.25 eV (2.1%), which passes the limit of 3% that was set beforehand, as do its trends."], "members": [{"member": "e⁻ + TaHCl → TaH⁺ + Cl + 2 e⁻", "note": "The doublet of TaHCl lies too close to its quartet to be sure of its spin.", "ωB97M-V": 12.05, "PBE0-D3(BJ)": 12.12, "r²SCAN-D4": 12.2, "B2GP-PLYP-D3(BJ)": 12.04, "CCSD(T)": 12.04}, {"member": "e⁻ + TaHCl2 → TaHCl⁺ + Cl + 2 e⁻", "ωB97M-V": 12.74, "PBE0-D3(BJ)": 12.72, "r²SCAN-D4": 12.79, "B2GP-PLYP-D3(BJ)": 12.73, "CCSD(T)": 12.75}, {"member": "e⁻ + TaHCl3 → TaHCl2⁺ + Cl + 2 e⁻", "ωB97M-V": 12.43, "PBE0-D3(BJ)": 12.39, "r²SCAN-D4": 12.43, "B2GP-PLYP-D3(BJ)": 12.39, "CCSD(T)": 12.38}, {"member": "e⁻ + TaHCl4 → TaHCl3⁺ + Cl + 2 e⁻", "ωB97M-V": 11.31, "PBE0-D3(BJ)": 11.35, "r²SCAN-D4": 11.39, "B2GP-PLYP-D3(BJ)": 11.31, "CCSD(T)": 11.29}], "agreement": {"margin": 0.05, "all methods": {"on_each_member's_sign": {"agree": 4, "disagree": 0}, "on_each_pair's_order": {"agree": 6, "disagree": 0}}, "PBE0-D3(BJ) against ωB97M-V": {"on_each_member's_sign": {"agree": 4, "disagree": 0}, "on_each_pair's_order": {"agree": 6, "disagree": 0}, "mean_difference": 0.0125, "mean_absolute_difference_as_percent_of_the_mean_size": 0.4, "mean_absolute_difference_in_changes_between_members_as_percent_of_their_mean_size": 8.4}, "r²SCAN-D4 against ωB97M-V": {"on_each_member's_sign": {"agree": 4, "disagree": 0}, "on_each_pair's_order": {"agree": 6, "disagree": 0}, "mean_difference": 0.07, "mean_absolute_difference_as_percent_of_the_mean_size": 0.6, "mean_absolute_difference_in_changes_between_members_as_percent_of_their_mean_size": 10.3}, "B2GP-PLYP-D3(BJ) against ωB97M-V": {"on_each_member's_sign": {"agree": 4, "disagree": 0}, "on_each_pair's_order": {"agree": 6, "disagree": 0}, "mean_difference": -0.015, "mean_absolute_difference_as_percent_of_the_mean_size": 0.1, "mean_absolute_difference_in_changes_between_members_as_percent_of_their_mean_size": 2.6}, "CCSD(T) against ωB97M-V": {"on_each_member's_sign": {"agree": 4, "disagree": 0}, "on_each_pair's_order": {"agree": 6, "disagree": 0}, "mean_difference": -0.0175, "mean_absolute_difference_as_percent_of_the_mean_size": 0.2, "mean_absolute_difference_in_changes_between_members_as_percent_of_their_mean_size": 4.1}}}, {"quantity": "the threshold at 0 K of dissociative attachment, with the electron on what remains, in eV", "methods_and_checks": ["A threshold is the least energy that an electron has to bring for the parts at rest, with no barrier or resonance calculated, and a negative one means that the step gives out energy. Single points in PySCF, in a triple-zeta basis with diffuse functions (quadruple zeta for CCSD(T)), on ωB97X-D3(BJ) structures, with a shared spin–orbit shift and, unless the value is vertical, zero-point energy. A member may never have been made. Each ion has the lowest form that any start reached. Other isomers weren't searched for, and may lie lower. Thresholds of attachment aren't checked against measurements."], "members": [{"member": "e⁻ + TaHCl → TaH⁻ + Cl", "note": "The doublet of TaHCl lies too close to its quartet to be sure of its spin.", "ωB97M-V": 4.02, "PBE0-D3(BJ)": 4.14, "r²SCAN-D4": 4.22, "B2GP-PLYP-D3(BJ)": 4.17, "CCSD(T)": 3.92}, {"member": "e⁻ + TaHCl2 → TaHCl⁻ + Cl", "note": "The methods disagree on the spin of TaHCl⁻: the quintet is lower in PBE0-D3(BJ) and r²SCAN-D4, by up to 0.13 eV. The relaxed TaHCl⁻ is taken as the triplet in every method.", "ωB97M-V": 3.82, "PBE0-D3(BJ)": 4.06, "r²SCAN-D4": 4.24, "B2GP-PLYP-D3(BJ)": 3.94, "CCSD(T)": 3.81}, {"member": "e⁻ + TaHCl3 → TaHCl2⁻ + Cl", "note": "The doublet of TaHCl2⁻ lies too close to its quartet to be sure of its spin.", "ωB97M-V": 3.5, "PBE0-D3(BJ)": 3.44, "r²SCAN-D4": 3.58, "B2GP-PLYP-D3(BJ)": 3.63, "CCSD(T)": 3.46}, {"member": "e⁻ + TaHCl4 → TaHCl3⁻ + Cl", "ωB97M-V": 2.15, "PBE0-D3(BJ)": 2.36, "r²SCAN-D4": 2.55, "B2GP-PLYP-D3(BJ)": 2.48, "CCSD(T)": 2.3}], "agreement": {"margin": 0.05, "all methods": {"on_each_member's_sign": {"agree": 4, "disagree": 0}, "on_each_pair's_order": {"agree": 5, "disagree": 0, "too_close_to_tell": 1}}, "PBE0-D3(BJ) against ωB97M-V": {"on_each_member's_sign": {"agree": 4, "disagree": 0}, "on_each_pair's_order": {"agree": 6, "disagree": 0}, "mean_difference": 0.127, "mean_absolute_difference_as_percent_of_the_mean_size": 4.7, "mean_absolute_difference_in_changes_between_members_as_percent_of_their_mean_size": 16.7}, "r²SCAN-D4 against ωB97M-V": {"on_each_member's_sign": {"agree": 4, "disagree": 0}, "on_each_pair's_order": {"agree": 5, "disagree": 0, "too_close_to_tell": 1}, "mean_difference": 0.275, "mean_absolute_difference_as_percent_of_the_mean_size": 8.2, "mean_absolute_difference_in_changes_between_members_as_percent_of_their_mean_size": 20.6}, "B2GP-PLYP-D3(BJ) against ωB97M-V": {"on_each_member's_sign": {"agree": 4, "disagree": 0}, "on_each_pair's_order": {"agree": 6, "disagree": 0}, "mean_difference": 0.183, "mean_absolute_difference_as_percent_of_the_mean_size": 5.4, "mean_absolute_difference_in_changes_between_members_as_percent_of_their_mean_size": 11.0}, "CCSD(T) against ωB97M-V": {"on_each_member's_sign": {"agree": 4, "disagree": 0}, "on_each_pair's_order": {"agree": 6, "disagree": 0}, "mean_difference": 0.0, "mean_absolute_difference_as_percent_of_the_mean_size": 2.2, "mean_absolute_difference_in_changes_between_members_as_percent_of_their_mean_size": 13.2}}}]}